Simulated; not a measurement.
{"formula": "Cu3Si2", "space_group": "R-3m", "property": "electric field gradients and quadrupole couplings", "method": {"name": "r²SCAN", "program": "dft", "known_error": "In our tests on 74 crystals, 83 quadrupole couplings of various elements lay typically 10% from the measured ones, and within 25% four times in five, though small ones can be far off."}, "notes": ["The gradients are for atoms at rest. Vzz is the tensor's principal value of largest size. A coupling is the size of eQVzz/h, for the isotope's tabulated quadrupole moment Q (Stone, IAEA, INDC(NDS)-0833, 2021). A site's number counts its element's sites in the structure's order."], "caution": "Some of these results are doubtful; see the notes after them.", "values": {"sites": {"Cu1": {"Vzz_1e21_V_per_m2": -0.36, "asymmetry": 0.0, "Vzz_axis": "along c", "isotope": "63Cu", "quadrupole_coupling_size_MHz": 1.89, "highest_NQR_line_MHz": 0.945}, "Cu2": {"Vzz_1e21_V_per_m2": -1.04, "asymmetry": 0.0, "Vzz_axis": "along c", "isotope": "63Cu", "quadrupole_coupling_size_MHz": 5.54, "highest_NQR_line_MHz": 2.77}, "Si": {"Vzz_1e21_V_per_m2": -3.49, "asymmetry": 0.0}}}, "structure": {"cell": {"a": 2.68, "c": 29.414}, "sites": [["Cu", "3a", 0, 0, 0], ["Cu", "6c", 0, 0, 0.2012], ["Si", "6c", 0, 0, 0.4006]], "relaxed_in": "r²SCAN", "starting_structure": "a calculated one from the Alexandria database"}, "ground_state": {"method": "r²SCAN", "program": "dft", "energy_above_hull_meV_per_atom": 184, "magnetic_order": "none"}, "notes_on_the_results": {"notes": ["At Cu1, a coarser mesh of k-points changes the gradient by 9%.", "By Löwdin's projections, Cu1's d orbitals hold 9.70 electrons, and dxy + dx²−y² − (dxz + dyz)/2 − dz² is +0.08, with z along the axis of Vzz; Cu2's d orbitals hold 9.74 electrons, and dxy + dx²−y² − (dxz + dyz)/2 − dz² is +0.04, with z along the axis of Vzz. These counts move charge from anions to cations, so they compare only between sites with like neighbours, and to about 0.03 electron. A positive imbalance makes Vzz more positive, but uneven p orbitals, which aren't counted, often outweigh it.", "At Si, a coarser mesh of k-points may change the gradient by up to a quarter, or by 0.04 × 10²¹ V/m² where it is small."]}, "run_times": {"this_property": ["r²SCAN single point with electric field gradients (5 atoms, 8,192 k-points): 11 s on 16 vCPUs (AMD EPYC).", "r²SCAN single point with electric field gradients (5 atoms, 3,125 k-points): 14 s on 4 vCPUs (AMD EPYC).", "r²SCAN single point (5 atoms, 1,600 k-points): 9 s on 4 vCPUs (AMD EPYC).", "Together these used 4.5 vCPU-minutes."]}}